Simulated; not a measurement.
{"formula": "LaMn2AsN2", "space_group": "P2_1/m", "property": "orbital make-up of the electronic states", "method": {"name": "r²SCAN, with Löwdin's projections of the states", "program": "our DFT code", "known_error": "In our tests on 61 crystals, our DFT code and VASP agreed within 0.05 eV on a centre and 1 point on a share nine times in ten, but another choice of orbitals often changes a share by 10 to 60% of itself, and typically moves a centre by 0.1 eV, or by 0.3 for an early metal's d and 0.7 for a metal's p."}, "notes": ["Our DFT code projects the states on free atoms' orbitals, made orthogonal by Löwdin's method, and our own script averages over energy, so counts and shares are approximate.", "A shell's centre is the mean energy of the middle 80% of its filled states, over all its element's atoms, and its marks are the means around their 10% and 90% points. Its count includes its share of the bonds, so a formally empty shell has one too.", "What a shell has below the lowest energy that is counted, as in the 2s bands of N, O and F, is left out, so its count can be short.", "Energies are from the Fermi level, and states are counted down to −12 eV, or −17 for As 4s. A shell may have gaps between its marks, so its centre is a mean and needn't be a level. Weight in a distant band can pull a mark far out, and the centre too.", "Densities of states are of both spins, and are converged to about 5%, except beside narrow peaks and in dips. Those at the Fermi level are averaged over about 0.1 eV, so beside a steep edge they take in its tail.", "The rest of the states lies in shells that aren't named, such as most elements' outer s, or in no orbital, as between the atoms. Most metals' empty p shells aren't projected on, so their neighbours' counts and shares take in part of that weight.", "The d shell of La is wide enough to take in part of the neighbours' states, so its weight in the filled states and at the Fermi level can be too high.", "The f shell of La is empty in the free atom, so its count is mixed in from other states, and its weight in the filled states and at the Fermi level depends much on the projection.", "The remaining notes are on the crystal's structure and ground state.", "r²SCAN can give a metal moments that are too large, or that the real one lacks, and can choose the wrong order."], "caution": "The crystal's structure or ground state is in some doubt; see the notes after the results.", "structure": {"cell": {"a": 5.949, "b": 4.765, "c": 7.038, "beta": 109.92}, "sites": [["La", "2e", 0.1881, 0.25, 0.3637], ["Mn", "4f", 0.3761, 0.4999, 0.8184], ["As", "2e", 0.747, 0.25, 0.9343], ["N", "2e", 0.1418, 0.25, 0.6946], ["N", "2e", 0.597, 0.25, 0.3673]], "relaxed_in": "r²SCAN", "starting_structure": "a calculated one from the Alexandria database"}, "values": {"filled_shells": {"La 5d": {"electrons_per_atom": 1.5, "centre_eV": -3.74, "lower_mark_eV": -6.6, "upper_mark_eV": -0.8}, "La 4f": {"electrons_per_atom": 0.2, "centre_eV": -2.36, "lower_mark_eV": -4.9, "upper_mark_eV": -0.3}, "Mn 3d": {"electrons_per_atom": 5.6, "centre_eV": -2.72, "lower_mark_eV": -5.2, "upper_mark_eV": -0.6}, "As 4s": {"electrons_per_atom": 1.6, "centre_eV": -11.55, "lower_mark_eV": -11.9, "upper_mark_eV": -7.4}, "As 4p": {"electrons_per_atom": 3.6, "centre_eV": -3.53, "lower_mark_eV": -5.4, "upper_mark_eV": -1.7}, "N 2p": {"electrons_per_atom": 4.0, "centre_eV": -4.14, "lower_mark_eV": -5.4, "upper_mark_eV": -1.7}}, "states_at_the_fermi_level_per_eV_per_atom": 0.19, "mean_states_per_eV_per_atom_in_ranges_from_the_fermi_level": {"−1.5 to 0 eV": 0.55, "−0.3 to 0 eV": 0.49, "0 to 0.3 eV": 0.22, "0 to 1.5 eV": 0.56}, "shares_at_the_fermi_level_percent": {"Mn 3d": 66, "N 2p": 16, "La 5d": 7, "As 4p": 5, "La 4f": 3, "As 4s": 1, "the rest": 3}, "states_at_the_fermi_level_per_eV_per_atom_of_its_element": {"La 5d": 0.076, "La 4f": 0.03, "Mn 3d": 0.37, "As 4s": 0.007, "As 4p": 0.059, "N 2p": 0.088}}, "ground_state": {"method": "r²SCAN", "program": "our DFT code", "energy_above_hull_meV_per_atom": 282, "magnetic_order": "antiferromagnetic", "kind_of_order_is_decided_in_this_method": false}, "notes_on_the_results": {"notes": ["Within 1.5 eV of the Fermi level the density of states, per eV and atom and averaged over about 0.1 eV, is highest (0.98) at the upper end of that range. Within 1.5 eV of the Fermi level it is lowest (0.16) at +0.05 eV.", "The remaining notes are on the crystal's structure and ground state.", "The magnetic order is undecided, since the lowest states are too close to rank with confidence.", "Against the structure on which the magnetic orders were first compared, the lowest one's relaxation shifts atoms by up to 0.06 Å.", "The ground state's bands, in r²SCAN, touch or overlap only slightly, and that functional can close a real gap."]}, "run_times": {"this_property": ["Our DFT code, r²SCAN single point with density of states (24 atoms, 144 k-points, 770-point k-mesh for the density of states, spin-polarised): 5.0 min on 16 vCPUs (AMD EPYC)."]}}